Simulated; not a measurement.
{"formula": "Y6AsP3Se2", "space_group": "C2/m", "property": "optical response and colour of a metal", "method": {"name": "r²SCAN", "program": "dft", "known_error": "In our tests on 21 metals, its reflectance near 633 nm missed the measured one by 4 percentage points in the median, but by 19 to 28 in copper, TiN and AuAl₂, and in an earlier test by 38 in VN."}, "notes": ["The spectrum is that of independent particles, without local fields or spin–orbit coupling. The free electrons' damping isn't calculated, but taken as 0.1 eV. The transitions between bands are smeared by 0.1 eV, and their lifetimes, which would smooth peaks and dips, are left out.", "A reflectance is a flat surface's at normal incidence, and the colour is that of its mirror reflection in daylight. They and ε are means over polarisations. The film is free-standing and has that mean ε, and the sunlight is AM1.5G. The sphere is far smaller than the wavelength, and a value for a range is a mean over photon energy.", "The lowest plasmon is taken as the first energy at which ε₁ rises through zero with an ε₂ under 2, or under 5 if that zero is sharp. The strongest peak of energy loss can lie far higher."], "values": {"unscreened_plasma_energy_of_free_electrons_eV": 4.15, "least_unscreened_plasma_energy_over_polarisations_eV": 3.94, "polarisation_of_plasmon_and_onset": "none, as they are those of the mean ε", "lowest_plasmon_eV": 1.37, "interband_onset_eV": null, "width_of_clear_window_above_plasmon_eV": 0.2, "reflectance_percent": {"450 nm": 31, "550 nm": 25, "633 nm": 23, "650 nm": 22}, "permittivity_at_633_nm": {"ε1": 6.9, "ε2": 3.2}, "interband_ε2": {"0.5 eV": 4.8, "0.75 eV": 1.3, "1 eV": 0.77, "1.25 eV": 0.97, "1.5 eV": 0.95, "2 eV": 3.3, "3 eV": 8.3, "5 eV": 8.7}, "colour_CIELAB": {"L*": 57, "a*": 1, "b*": -8, "C*": 8}, "sunlight_absorbed_by_an_opaque_piece_percent": 61, "daylight_through_a_10_nm_film_percent": 61, "width_of_hyperbolic_range_eV": 0.0, "absorption_of_a_small_sphere_in_water_um2_per_um3": {"400 to 700 nm": 8.7, "700 to 1350 nm": 18}, "mean_interband_ε2_from_800_to_2500_nm": 1.3}, "structure": {"cell": {"a": 17.682, "b": 4.04, "c": 8.135, "beta": 103.71}, "sites": [["Y", "4i", 0.1617, 0, 0.595], ["Y", "4i", 0.1678, 0, 0.0717], ["Y", "4i", 0.4964, 0, 0.2517], ["As", "2a", 0, 0, 0], ["P", "2c", 0, 0, 0.5], ["P", "4i", 0.3322, 0, 0.1668], ["Se", "4i", 0.3321, 0, 0.6639]], "relaxed_in": "r²SCAN", "starting_structure": "a calculated one from the Alexandria database"}, "ground_state": {"method": "r²SCAN", "program": "dft", "energy_above_hull_meV_per_atom": 0, "magnetic_order": "none"}, "notes_on_the_results": {"notes": ["The free electrons' plasma energy is 4.15 eV (4.3 along b, 4.2 at 34° from a and 3.9 at 20° from c). With the transitions between bands, the lowest plasmon lies at 1.37 eV, where the mean ε₁ rises through zero and ε₂, with the free electrons' part, is 1.7.", "Up to 8 eV, the mean ε₂ of the transitions between bands has a local peak of 8.8 at 4.9 eV. It is already over 1 at 0.3 eV, the lowest energy that is looked at, so no onset is given. But it falls under 1 higher up. Counting only energies below 5 eV, it stays there longest from 0.84 eV, and that stretch ends at 1.58 eV. It stays under 1 from the plasmon up to 1.58 eV, which is a clear window of 0.20 eV.", "At 633 nm, depending on the polarisation, the reflectance runs from 21 to 24%, a contrast of 3 points.", "Between 0.5 and 5 eV, a small sphere of it in water absorbs with its most prominent peak at 1.23 eV, where its cross-section for each volume is 61 μm² per μm³ and ε is −3.5 + 1.5i for the polarisation that absorbs most. The sphere's plasmon needs ε₁ near −3.5 and a small ε₂.", "From 6.43 eV to 6.67 eV, ε₁ is negative for one polarisation and positive for another, and that is the widest of several such stretches. But to count as hyperbolic it has to be larger in size than ε₂ in both, and no such range is 0.05 eV wide. Within that stretch it comes nearest at 6.53 eV, where ε is −0.33 + 8.2i along b and 0.30 + 7.5i at 37° from c."]}, "run_times": {"this_property": ["r²SCAN single point with independent-particle optics (12 atoms, 240 k-points, 120-point k-mesh for the optics, 174 bands, k·p interpolation between the k-points): 61 s on 16 vCPUs (AMD EPYC)."]}}